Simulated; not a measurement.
{"material": "amorphous Ta₁O₁.₈₂N₀.₄₅ on InP", "family": "amorphous insulators on silicon, germanium and other cubic channels", "design": {"channel": "InP", "host": "Ta", "guest": null, "share": 0.3, "nitrogen": 0.2}, "what": "one periodic stack of amorphous Ta₁O₁.₈₂N₀.₄₅ and InP(001), with two interfaces", "formula": "In48Ta42N22O84P40", "method": "A stack is periodic, with two abrupt interfaces on InP(001), and has no native oxide, interlayer, hydrogen or fixed charge. Both of the channel's faces end in In. The insulator has just enough extra anions to take the electrons of the faces' cut bonds. The insulator was melted and quenched between the faces by the learned potential PET-MAD, with every mass set to 25 u, under restraints that keep the channel whole, its back bonds free of anions, the anions apart and the film unpolarised. Then r²SCAN relaxed it for up to about eight steps at one k-point, with the channel's inner planes held, and lined up the two sides by the potentials at their atoms. The insulator's edges are medians over 6 cells of the glass alone, which PET-MAD quenched and r²SCAN relaxed. They are from PBE0 with 1/ε∞ of exact exchange, in one snapshot of PET-MAD's zero-point and 300 K vibrations. The channel's edges are HSE06's at r²SCAN's lattice, with the valence edge raised as spin–orbit coupling raises r²SCAN's. The code is our DFT code, but for the channel's lattice and spin–orbit shift and the glass's ε∞, which are VASP's.", "check_against_measurements": {"summary": "This method failed its check, against internal photoemission from one group on 12 channels and photoemission from seven groups on silicon. Between channels, a change in the insulator's conduction edge over the channel's valence edge was 0.68 eV off (root mean square), where 0.5 was allowed and predicting no change gives 0.70. A change of insulator was 0.69 eV off for electrons, against 0.64, and 0.87 for holes, against 0.92. Without silica, both were about twice as far off as predicting no change. Against internal photoemission, the conduction edges of insulators other than silica lay 0.5 eV too low on silicon, on average, and 0.5 eV too high on germanium. Barriers for holes were 0.7 eV too high on average, and Al₂O₃'s and HfO₂'s on silicon 0.9 to 2.3 eV too high. Nine of the alloy channels weren't compared, SiGe among them. The channel's gap, which the barrier for electrons subtracts, is unchecked, as are the density, the permittivity and the bonds.", "properties": {}}, "caveats": ["The potential feels no long-range field, and it sets where the ions near the interface end up, and so the interface's dipole. Melting eight pairs again in r²SCAN moved their mean barriers by up to 0.7 eV, and the standard errors leave that out.", "A stack has a gap if r²SCAN gives it over 0.3 eV at its one k-point. The others are averaged in, and the mean is unsound if they are the majority.", "By our own rule, a cell is partly crystallised if its cations' strongest Bragg peak is over half a perfect crystal's. Glassy ones have 0.15 to 0.4 of it, and some lie between.", "The hybrid's gaps of these glasses can miss those of real films by about 2 eV either way. Silica's is 9.9 eV against a measured 8.9 (Afanas'ev and Stesmans, 2000)."], "this_stack": {"electron_barrier_ev": 1.637, "hole_barrier_ev": 1.211, "r2scan_gap_at_one_k_point_ev": 1.571}, "mean_of_all_stacks": {"electron_barrier_ev": 1.53, "hole_barrier_ev": 1.316, "percent_with_a_gap": 100.0}, "partly_crystallised": false, "strongest_bragg_peak_of_the_cations": 0.213, "mean_atom_of_the_channel_faces": {"bonds_to_insulator_anions": 2.25, "bonds_to_insulator_cations": 0.312, "bonds_along_the_face": 0.0, "share_with_under_four_bonds": 0.0}, "largest_force_left_ev_angstrom": 0.091, "quench_ps": 13.8, "structure_from_learned_potential": {"lattice_angstrom": [[11.81, 0.0, 0.0], [0.0, 11.81, 0.0], [0.0, 0.0, 32.212]], "sites_fractional": [["In", 0.9021, 0.0163, 0.4881], ["In", 0.2582, 0.2699, 0.4417], ["In", 0.012, 0.5214, 0.4571], ["In", 0.2387, 0.735, 0.4581], ["In", 0.4728, 0.9738, 0.4561], ["In", 0.733, 0.2298, 0.4566], ["In", 0.4577, 0.4708, 0.4679], ["In", 0.7377, 0.7475, 0.4585], ["P", 0.1099, 0.3867, 0.4061], ["P", 0.3732, 0.1163, 0.409], ["P", 0.1135, 0.8794, 0.4211], ["P", 0.379, 0.6182, 0.4134], ["P", 0.6093, 0.3719, 0.4171], ["P", 0.8746, 0.1125, 0.4156], ["P", 0.6193, 0.8738, 0.4117], ["P", 0.8667, 0.6287, 0.4121], ["In", 0.994, 0.2433, 0.367], ["In", 0.2364, 0.9873, 0.3685], ["In", 0.0041, 0.7552, 0.3692], ["In", 0.2514, 0.5046, 0.3654], ["In", 0.5009, 0.248, 0.366], ["In", 0.7488, 0.998, 0.3668], ["In", 0.4962, 0.7453, 0.3663], ["In", 0.7436, 0.4943, 0.3687], ["P", 0.125, 0.125, 0.3208], ["P", 0.375, 0.375, 0.3208], ["P", 0.125, 0.625, 0.3208], ["P", 0.375, 0.875, 0.3208], ["P", 0.625, 0.125, 0.3208], ["P", 0.875, 0.375, 0.3208], ["P", 0.625, 0.625, 0.3208], ["P", 0.875, 0.875, 0.3208], ["In", 0.0, 0.0, 0.275], ["In", 0.25, 0.25, 0.275], ["In", 0.0, 0.5, 0.275], ["In", 0.25, 0.75, 0.275], ["In", 0.5, 0.0, 0.275], ["In", 0.75, 0.25, 0.275], ["In", 0.5, 0.5, 0.275], ["In", 0.75, 0.75, 0.275], ["P", 0.125, 0.375, 0.2291], ["P", 0.375, 0.125, 0.2291], ["P", 0.125, 0.875, 0.2291], ["P", 0.375, 0.625, 0.2291], ["P", 0.625, 0.375, 0.2291], ["P", 0.875, 0.125, 0.2291], ["P", 0.625, 0.875, 0.2291], ["P", 0.875, 0.625, 0.2291], ["In", 0.0, 0.25, 0.1833], ["In", 0.25, 0.0, 0.1833], ["In", 0.0, 0.75, 0.1833], ["In", 0.25, 0.5, 0.1833], ["In", 0.5, 0.25, 0.1833], ["In", 0.75, 0.0, 0.1833], ["In", 0.5, 0.75, 0.1833], ["In", 0.75, 0.5, 0.1833], ["P", 0.125, 0.125, 0.1375], ["P", 0.375, 0.375, 0.1375], ["P", 0.125, 0.625, 0.1375], ["P", 0.375, 0.875, 0.1375], ["P", 0.625, 0.125, 0.1375], ["P", 0.875, 0.375, 0.1375], ["P", 0.625, 0.625, 0.1375], ["P", 0.875, 0.875, 0.1375], ["In", 0.006, 0.9971, 0.0907], ["In", 0.2499, 0.2491, 0.0916], ["In", 0.9985, 0.4982, 0.0932], ["In", 0.2465, 0.7587, 0.0922], ["In", 0.5022, 0.0006, 0.092], ["In", 0.7525, 0.248, 0.0898], ["In", 0.4975, 0.5054, 0.0932], ["In", 0.7625, 0.7363, 0.0928], ["P", 0.1287, 0.3823, 0.0479], ["P", 0.3821, 0.1324, 0.0443], ["P", 0.1331, 0.8738, 0.0399], ["P", 0.3861, 0.6458, 0.0478], ["P", 0.6286, 0.3933, 0.0474], ["P", 0.8916, 0.1321, 0.0449], ["P", 0.6409, 0.8736, 0.0527], ["P", 0.8854, 0.6161, 0.0432], ["In", 0.0143, 0.2832, 0.9918], ["In", 0.2498, 0.0211, 0.9981], ["In", 0.0177, 0.7308, 0.9928], ["In", 0.2433, 0.5317, 0.0111], ["In", 0.4975, 0.278, 0.0043], ["In", 0.8066, 0.958, 0.0138], ["In", 0.5246, 0.7599, 0.0032], ["In", 0.7612, 0.496, 0.9951], ["O", 0.4148, 0.4212, 0.6926], ["O", 0.0981, 0.5617, 0.8745], ["N", 0.4492, 0.2823, 0.6002], ["O", 0.4574, 0.7957, 0.5789], ["O", 0.8934, 0.9836, 0.8797], ["O", 0.2652, 0.3, 0.6523], ["N", 0.9937, 0.1047, 0.5353], ["Ta", 0.0289, 0.6493, 0.5442], ["O", 0.3628, 0.2016, 0.7134], ["N", 0.9202, 0.3121, 0.579], ["Ta", 0.3128, 0.0499, 0.6956], ["O", 0.1335, 0.6117, 0.9668], ["O", 0.5, 0.9213, 0.9745], ["O", 0.7413, 0.7946, 0.9056], ["Ta", 0.0725, 0.0893, 0.9285], ["Ta", 0.7796, 0.797, 0.5546], ["Ta", 0.7241, 0.3802, 0.766], ["N", 0.307, 0.9949, 0.7554], ["O", 0.0921, 0.318, 0.7223], ["O", 0.3751, 0.8474, 0.8979], ["O", 0.2526, 0.0236, 0.9299], ["O", 0.7209, 0.9398, 0.5653], ["N", 0.9387, 0.1778, 0.9391], ["O", 0.5207, 0.0618, 0.5076], ["Ta", 0.1036, 0.8555, 0.5952], ["Ta", 0.4116, 0.9201, 0.6153], ["N", 0.6445, 0.7282, 0.5161], ["O", 0.1152, 0.7653, 0.6452], ["Ta", 0.3088, 0.2163, 0.5985], ["Ta", 0.9983, 0.3342, 0.8297], ["O", 0.7118, 0.4563, 0.5686], ["O", 0.1219, 0.7935, 0.5406], ["O", 0.0495, 0.8774, 0.8291], ["O", 0.5853, 0.5013, 0.893], ["O", 0.7667, 0.5314, 0.9325], ["O", 0.1422, 0.1542, 0.9785], ["N", 0.9652, 0.4336, 0.786], ["O", 0.7119, 0.7825, 0.8033], ["Ta", 0.7972, 0.6484, 0.806], ["Ta", 0.6284, 0.072, 0.5486], ["O", 0.6156, 0.9893, 0.7731], ["O", 0.1535, 0.3087, 0.8286], ["Ta", 0.0372, 0.7473, 0.6957], ["O", 0.4697, 0.9576, 0.824], ["N", 0.3005, 0.3923, 0.4859], ["O", 0.5025, 0.4915, 0.603], ["N", 0.1325, 0.5544, 0.5725], ["O", 0.0887, 0.0986, 0.8701], ["N", 0.7219, 0.2841, 0.9092], ["O", 0.0764, 0.0442, 0.7815], ["Ta", 0.847, 0.4237, 0.5415], ["O", 0.0788, 0.3885, 0.9423], ["N", 0.115, 0.2282, 0.601], ["O", 0.4812, 0.3443, 0.9474], ["O", 0.4986, 0.0514, 0.9002], ["O", 0.8424, 0.9916, 0.7988], ["Ta", 0.0587, 0.7107, 0.8524], ["O", 0.9297, 0.5286, 0.5948], ["O", 0.2167, 0.7294, 0.8408], ["O", 0.6494, 0.2191, 0.5688], ["N", 0.933, 0.767, 0.5771], ["O", 0.2541, 0.9477, 0.8371], ["O", 0.1363, 0.1641, 0.4693], ["Ta", 0.4323, 0.4436, 0.9058], ["O", 0.4035, 0.8259, 0.4874], ["N", 0.7387, 0.982, 0.7014], ["N", 0.3932, 0.5934, 0.5228], ["O", 0.7418, 0.0964, 0.5031], ["O", 0.4539, 0.3627, 0.8546], ["O", 0.3218, 0.1584, 0.8619], ["O", 0.8323, 0.0683, 0.6191], ["Ta", 0.958, 0.1546, 0.5929], ["Ta", 0.5842, 0.0255, 0.9464], ["Ta", 0.7663, 0.0648, 0.7571], ["O", 0.5563, 0.8018, 0.7412], ["O", 0.9157, 0.3973, 0.875], ["Ta", 0.7845, 0.2051, 0.9524], ["O", 0.3497, 0.9059, 0.6725], ["O", 0.8166, 0.3384, 0.4956], ["O", 0.9319, 0.1933, 0.8212], ["Ta", 0.3394, 0.0033, 0.8804], ["O", 0.9729, 0.172, 0.6582], ["N", 0.9181, 0.5539, 0.5134], ["Ta", 0.7557, 0.4254, 0.8826], ["Ta", 0.9848, 0.4367, 0.7285], ["N", 0.3693, 0.5971, 0.8935], ["O", 0.4944, 0.0444, 0.7131], ["O", 0.8363, 0.3794, 0.7209], ["O", 0.0968, 0.3588, 0.5278], ["O", 0.8276, 0.3287, 0.9886], ["O", 0.3407, 0.0833, 0.6328], ["O", 0.7275, 0.3806, 0.8246], ["O", 0.5529, 0.8737, 0.6498], ["O", 0.4278, 0.7327, 0.8019], ["O", 0.2722, 0.1568, 0.5442], ["Ta", 0.3695, 0.7239, 0.8611], ["Ta", 0.4809, 0.731, 0.5269], ["O", 0.8966, 0.1081, 0.7264], ["O", 0.0418, 0.9938, 0.6066], ["Ta", 0.3219, 0.2961, 0.8323], ["Ta", 0.3709, 0.4469, 0.6344], ["Ta", 0.8856, 0.8608, 0.9211], ["O", 0.7178, 0.7036, 0.5983], ["O", 0.5336, 0.3799, 0.5168], ["Ta", 0.5894, 0.9173, 0.702], ["N", 0.431, 0.2062, 0.7917], ["O", 0.1649, 0.1015, 0.6889], ["Ta", 0.1257, 0.1995, 0.5239], ["Ta", 0.0686, 0.4059, 0.5919], ["O", 0.2714, 0.3896, 0.8863], ["O", 0.7451, 0.5155, 0.6572], ["O", 0.573, 0.3772, 0.751], ["O", 0.5112, 0.021, 0.5882], ["Ta", 0.8854, 0.0298, 0.6742], ["Ta", 0.4506, 0.0578, 0.7752], ["O", 0.2602, 0.3945, 0.5826], ["O", 0.5541, 0.744, 0.8616], ["N", 0.7591, 0.5951, 0.8572], ["N", 0.9885, 0.7519, 0.9022], ["O", 0.7471, 0.0184, 0.9459], ["Ta", 0.1156, 0.2509, 0.6681], ["O", 0.2962, 0.5719, 0.6407], ["O", 0.7409, 0.5469, 0.7668], ["O", 0.8874, 0.702, 0.6735], ["N", 0.8702, 0.826, 0.9799], ["O", 0.5885, 0.6713, 0.955], ["O", 0.0315, 0.5865, 0.7157], ["N", 0.146, 0.6062, 0.4926], ["O", 0.846, 0.8483, 0.4984], ["Ta", 0.5549, 0.8257, 0.8016], ["O", 0.955, 0.6745, 0.809], ["Ta", 0.1743, 0.4912, 0.9202], ["Ta", 0.1688, 0.9196, 0.7826], ["Ta", 0.6504, 0.6628, 0.9009], ["O", 0.0312, 0.9493, 0.9443], ["O", 0.3186, 0.3921, 0.7793], ["Ta", 0.4178, 0.3317, 0.7408], ["Ta", 0.5695, 0.3686, 0.5708], ["Ta", 0.8232, 0.6151, 0.6299], ["O", 0.7202, 0.2122, 0.7671], ["O", 0.3089, 0.4732, 0.9559], ["O", 0.2609, 0.8974, 0.5945], ["N", 0.1159, 0.8128, 0.7424], ["O", 0.612, 0.1565, 0.9782], ["O", 0.9654, 0.9012, 0.684], ["Ta", 0.9766, 0.0317, 0.8326], ["O", 0.0523, 0.403, 0.6515], ["Ta", 0.2522, 0.5025, 0.526]]}, "structure_after_r2scan": {"lattice_angstrom": [[11.81, 0.0, 0.0], [0.0, 11.81, 0.0], [0.0, 0.0, 32.212]], "sites_fractional": [["In", 0.8969, 0.0215, 0.4893], ["In", 0.2502, 0.2701, 0.444], ["In", 0.0095, 0.5238, 0.4565], ["In", 0.2326, 0.737, 0.4573], ["In", 0.4696, 0.9788, 0.4553], ["In", 0.7285, 0.234, 0.457], ["In", 0.4508, 0.4767, 0.4673], ["In", 0.7359, 0.7504, 0.4594], ["P", 0.107, 0.3874, 0.4061], ["P", 0.3669, 0.1197, 0.4093], ["P", 0.109, 0.8828, 0.4209], ["P", 0.3749, 0.6222, 0.4131], ["P", 0.6049, 0.3742, 0.4175], ["P", 0.8719, 0.1166, 0.4164], ["P", 0.6176, 0.8765, 0.412], ["P", 0.8637, 0.6309, 0.4119], ["In", 0.9929, 0.2423, 0.3672], ["In", 0.2348, 0.9867, 0.3685], ["In", 0.0029, 0.7555, 0.3692], ["In", 0.2506, 0.5034, 0.3655], ["In", 0.499, 0.2472, 0.3666], ["In", 0.7492, 0.9988, 0.3673], ["In", 0.4967, 0.7463, 0.3664], ["In", 0.7424, 0.4934, 0.3691], ["P", 0.125, 0.125, 0.3208], ["P", 0.375, 0.375, 0.3208], ["P", 0.125, 0.625, 0.3208], ["P", 0.375, 0.875, 0.3208], ["P", 0.625, 0.125, 0.3208], ["P", 0.875, 0.375, 0.3208], ["P", 0.625, 0.625, 0.3208], ["P", 0.875, 0.875, 0.3208], ["In", 0.0, 0.0, 0.275], ["In", 0.25, 0.25, 0.275], ["In", 0.0, 0.5, 0.275], ["In", 0.25, 0.75, 0.275], ["In", 0.5, 0.0, 0.275], ["In", 0.75, 0.25, 0.275], ["In", 0.5, 0.5, 0.275], ["In", 0.75, 0.75, 0.275], ["P", 0.125, 0.375, 0.2291], ["P", 0.375, 0.125, 0.2291], ["P", 0.125, 0.875, 0.2291], ["P", 0.375, 0.625, 0.2291], ["P", 0.625, 0.375, 0.2291], ["P", 0.875, 0.125, 0.2291], ["P", 0.625, 0.875, 0.2291], ["P", 0.875, 0.625, 0.2291], ["In", 0.0, 0.25, 0.1833], ["In", 0.25, 0.0, 0.1833], ["In", 0.0, 0.75, 0.1833], ["In", 0.25, 0.5, 0.1833], ["In", 0.5, 0.25, 0.1833], ["In", 0.75, 0.0, 0.1833], ["In", 0.5, 0.75, 0.1833], ["In", 0.75, 0.5, 0.1833], ["P", 0.125, 0.125, 0.1375], ["P", 0.375, 0.375, 0.1375], ["P", 0.125, 0.625, 0.1375], ["P", 0.375, 0.875, 0.1375], ["P", 0.625, 0.125, 0.1375], ["P", 0.875, 0.375, 0.1375], ["P", 0.625, 0.625, 0.1375], ["P", 0.875, 0.875, 0.1375], ["In", 0.0077, 0.994, 0.0902], ["In", 0.2493, 0.2495, 0.0912], ["In", 0.0021, 0.4952, 0.0921], ["In", 0.2487, 0.7548, 0.0915], ["In", 0.5024, 0.9988, 0.0922], ["In", 0.7528, 0.2472, 0.0897], ["In", 0.4978, 0.5041, 0.0923], ["In", 0.7627, 0.7353, 0.0925], ["P", 0.1293, 0.3783, 0.0444], ["P", 0.3782, 0.1254, 0.0444], ["P", 0.1299, 0.866, 0.0386], ["P", 0.3847, 0.6414, 0.0451], ["P", 0.6285, 0.3893, 0.0461], ["P", 0.8897, 0.1273, 0.0444], ["P", 0.6384, 0.8712, 0.0521], ["P", 0.8824, 0.6114, 0.0432], ["In", 0.0096, 0.2681, 0.9907], ["In", 0.2471, 0.0131, 0.9976], ["In", 0.0038, 0.7313, 0.9914], ["In", 0.2383, 0.5328, 0.0063], ["In", 0.4949, 0.2707, 0.0053], ["In", 0.8022, 0.9545, 0.0119], ["In", 0.5301, 0.7532, 0.0012], ["In", 0.7633, 0.4884, 0.9934], ["O", 0.4111, 0.4278, 0.6935], ["O", 0.067, 0.5436, 0.8724], ["N", 0.447, 0.2881, 0.6005], ["O", 0.4338, 0.8022, 0.5781], ["O", 0.8789, 0.9631, 0.8758], ["O", 0.2583, 0.3059, 0.6519], ["N", 0.9874, 0.102, 0.5387], ["Ta", 0.0206, 0.653, 0.5451], ["O", 0.3613, 0.2087, 0.7145], ["N", 0.9104, 0.321, 0.5781], ["Ta", 0.3092, 0.0581, 0.6954], ["O", 0.1106, 0.6026, 0.9644], ["O", 0.4966, 0.9162, 0.9731], ["O", 0.7133, 0.7834, 0.905], ["Ta", 0.0629, 0.0688, 0.9279], ["Ta", 0.7658, 0.8063, 0.5552], ["Ta", 0.7342, 0.3734, 0.7657], ["N", 0.3047, 0.0022, 0.7551], ["O", 0.0866, 0.3169, 0.7211], ["O", 0.3816, 0.8514, 0.8979], ["O", 0.2448, 0.0152, 0.9281], ["O", 0.7072, 0.9498, 0.5645], ["N", 0.9335, 0.1646, 0.9357], ["O", 0.5195, 0.0806, 0.5033], ["Ta", 0.0858, 0.8597, 0.5981], ["Ta", 0.3967, 0.9305, 0.6136], ["N", 0.6378, 0.7356, 0.5167], ["O", 0.1071, 0.7629, 0.6445], ["Ta", 0.3072, 0.2246, 0.5983], ["Ta", 0.9879, 0.316, 0.8277], ["O", 0.7028, 0.4724, 0.5649], ["O", 0.1136, 0.7955, 0.5441], ["O", 0.0521, 0.8577, 0.8273], ["O", 0.5908, 0.4766, 0.9045], ["O", 0.7988, 0.5023, 0.9321], ["O", 0.1312, 0.1351, 0.9784], ["N", 0.9354, 0.4032, 0.782], ["O", 0.7031, 0.7782, 0.796], ["Ta", 0.7783, 0.643, 0.8065], ["Ta", 0.619, 0.0839, 0.5473], ["O", 0.6142, 0.9903, 0.7691], ["O", 0.146, 0.3056, 0.8273], ["Ta", 0.0334, 0.7429, 0.6966], ["O", 0.4673, 0.9725, 0.8209], ["N", 0.2934, 0.3993, 0.4856], ["O", 0.4875, 0.5007, 0.6031], ["N", 0.125, 0.5548, 0.5716], ["O", 0.0854, 0.0704, 0.8693], ["N", 0.7172, 0.271, 0.9065], ["O", 0.0737, 0.0294, 0.7812], ["Ta", 0.8391, 0.4334, 0.5402], ["O", 0.0823, 0.3698, 0.9415], ["N", 0.1054, 0.2303, 0.6], ["O", 0.4424, 0.346, 0.9524], ["O", 0.4845, 0.0553, 0.8994], ["O", 0.8445, 0.9735, 0.7932], ["Ta", 0.0436, 0.7005, 0.8528], ["O", 0.9225, 0.5357, 0.5919], ["O", 0.2114, 0.7011, 0.8573], ["O", 0.6431, 0.2309, 0.5673], ["N", 0.921, 0.77, 0.5775], ["O", 0.261, 0.9175, 0.8357], ["O", 0.1298, 0.1652, 0.4723], ["Ta", 0.4255, 0.4458, 0.9078], ["O", 0.4008, 0.8301, 0.4865], ["N", 0.7373, 0.9793, 0.6967], ["N", 0.3862, 0.6011, 0.5213], ["O", 0.7391, 0.104, 0.5038], ["O", 0.4482, 0.3507, 0.8604], ["O", 0.3066, 0.1527, 0.8573], ["O", 0.8156, 0.0835, 0.6189], ["Ta", 0.9404, 0.1647, 0.5935], ["Ta", 0.5759, 0.0205, 0.9437], ["Ta", 0.771, 0.0564, 0.7528], ["O", 0.545, 0.8062, 0.7369], ["O", 0.9106, 0.3814, 0.8719], ["Ta", 0.7799, 0.1956, 0.95], ["O", 0.339, 0.9138, 0.6715], ["O", 0.8117, 0.3486, 0.4939], ["O", 0.9275, 0.1711, 0.8225], ["Ta", 0.3318, 0.0037, 0.8785], ["O", 0.964, 0.1776, 0.6574], ["N", 0.9128, 0.5612, 0.5117], ["Ta", 0.7518, 0.4194, 0.8846], ["Ta", 0.9743, 0.4327, 0.7254], ["N", 0.436, 0.6111, 0.8853], ["O", 0.491, 0.0503, 0.7107], ["O", 0.828, 0.3861, 0.7127], ["O", 0.0891, 0.3593, 0.5277], ["O", 0.8212, 0.3152, 0.9875], ["O", 0.34, 0.0936, 0.6336], ["O", 0.7248, 0.3749, 0.8234], ["O", 0.5403, 0.8891, 0.6459], ["O", 0.4074, 0.7543, 0.799], ["O", 0.2698, 0.1647, 0.5444], ["Ta", 0.367, 0.7372, 0.8581], ["Ta", 0.4726, 0.7377, 0.5273], ["O", 0.9036, 0.0936, 0.7229], ["O", 0.0074, 0.9888, 0.6177], ["Ta", 0.3162, 0.3012, 0.8321], ["Ta", 0.3604, 0.4525, 0.6364], ["Ta", 0.855, 0.8456, 0.9188], ["O", 0.7051, 0.7187, 0.6001], ["O", 0.5216, 0.3898, 0.5182], ["Ta", 0.5838, 0.9216, 0.6989], ["N", 0.4261, 0.2152, 0.792], ["O", 0.159, 0.1038, 0.6876], ["Ta", 0.1185, 0.2003, 0.5271], ["Ta", 0.0615, 0.4088, 0.5919], ["O", 0.2659, 0.4133, 0.8817], ["O", 0.7288, 0.5171, 0.6505], ["O", 0.578, 0.3706, 0.7504], ["O", 0.4923, 0.0279, 0.5822], ["Ta", 0.89, 0.0221, 0.6699], ["Ta", 0.4491, 0.0688, 0.7728], ["O", 0.2544, 0.3983, 0.5827], ["O", 0.552, 0.7728, 0.8541], ["N", 0.7201, 0.5873, 0.8565], ["N", 0.9607, 0.7377, 0.8989], ["O", 0.7389, 0.0099, 0.9427], ["Ta", 0.1082, 0.2509, 0.6675], ["O", 0.2787, 0.5725, 0.6433], ["O", 0.7361, 0.5431, 0.7654], ["O", 0.8845, 0.6896, 0.6723], ["N", 0.8493, 0.8145, 0.9784], ["O", 0.5918, 0.6522, 0.9558], ["O", 0.025, 0.5838, 0.7192], ["N", 0.14, 0.612, 0.4925], ["O", 0.8384, 0.8545, 0.499], ["Ta", 0.5479, 0.8354, 0.7977], ["O", 0.9374, 0.6584, 0.8102], ["Ta", 0.15, 0.4899, 0.9179], ["Ta", 0.1746, 0.9125, 0.7811], ["Ta", 0.6058, 0.6525, 0.896], ["O", 0.0132, 0.9305, 0.9428], ["O", 0.3254, 0.4035, 0.7825], ["Ta", 0.4212, 0.3396, 0.7422], ["Ta", 0.5626, 0.381, 0.5715], ["Ta", 0.8124, 0.6198, 0.6274], ["O", 0.7317, 0.2067, 0.7624], ["O", 0.3004, 0.5161, 0.9456], ["O", 0.2379, 0.9166, 0.5962], ["N", 0.1237, 0.8042, 0.7413], ["O", 0.6033, 0.1506, 0.9756], ["O", 0.9554, 0.887, 0.6892], ["Ta", 0.9703, 0.0107, 0.831], ["O", 0.042, 0.4054, 0.6511], ["Ta", 0.2479, 0.508, 0.526]]}, "definitions": "The barrier for holes is the channel's valence edge less the insulator's, and that for electrons is the insulator's conduction edge less the channel's. By our own rule, the glass's valence edge passes over one filled level for every 20 anions, which in oxides usually puts it 0.2 to 0.7 eV under the highest, and with nitrogen can put it further. Its conduction edge passes over up to as many empty levels that are spread over fewer than ten atoms.", "run_times": ["r²SCAN and HSE06 on the channel's crystal in our DFT code (8 atoms): 28 s on 16 vCPUs (AMD EPYC).", "melt, quench and vibrations of the glass with PET-MAD, 6 runs (98 atoms): 875 to 1,927 s each on 4 vCPUs (AMD EPYC, Intel Xeon).", "r²SCAN relaxation of the glass in our DFT code, 6 runs (98 atoms): 231 to 606 s each on 16 vCPUs (AMD EPYC, Intel Xeon).", "levels of the glass in our DFT code, once with HSE06 and twice with dielectric-dependent PBE0, 6 runs (98 atoms): 158 to 317 s each on 16 vCPUs (AMD EPYC).", "melt and quench of the insulator on the channel with PET-MAD, 10 runs (236 atoms): 604 to 1,656 s each on 16 vCPUs (AMD EPYC, Intel Xeon).", "r²SCAN relaxation of the stack in our DFT code, 10 runs (236 atoms): 250 to 514 s each on 16 vCPUs (AMD EPYC, Intel Xeon)."]}